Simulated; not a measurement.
{"title": "Diffusion of Ni through NbAl₃, by Al vacancies", "series": ["Guests in NbAl₃, on the Al site", "Ni in intermetallic compounds, on a host atom's site"], "method": "Plane-wave PAW DFT in our DFT code, in a neutral periodic cell of the ideal crystal, of fixed size, at 0 K, with no zero-point energy or spin–orbit coupling. The learned potential PET-OMat-S 1.0 proposed starting structures, and gives none of the values. r²SCAN relaxed them with quicker settings: a 2×2×2 k-mesh, a smearing of 0.2 eV, coarser grids, larger cores for a host's late metals, and plane waves that fade out around 390 eV. r²SCAN's energies are single points at those structures, on a 6×6×5 mesh (interpolated from a coarser one) with that cutoff at 510 eV and a search for lower electronic and magnetic states, and are extrapolated from a smearing of 0.1 eV to none. PBEsol, RPBE and optB86b-vdW gave single points on the coarse mesh, with spin only where r²SCAN has moments and with those structures stretched to each one's own lattice, and take r²SCAN's correction for the mesh.", "search": "The potential found 25 forms and tried 109 paths between them. r²SCAN then made 17 relaxations, screened the saddles that could matter by single points, and made 9 climbing-image elastic bands, from bent starts. No saddle's vibrations were calculated. The search allows one vacancy, within 5.2 Å of the guest, and at most one host atom on a wrong site, so it leaves out clusters of vacancies. This is diffusion through the perfect lattice, while in a real film grain boundaries are often much faster.", "definitions": "The migration barrier is the highest saddle of the lowest path found on which the guest can travel without end, over the defect's lowest form. The pair has to travel as a whole, so the vacancy must also get round the guest, or leave it and come back. A binding energy is positive where the two attract. The activation energies are the highest saddle over the lone guest on its site, with and without the cost of making the vacancy, and hold at low temperature while few guests are paired. But where a vacancy costs less than the binding energy, most guests on these sites are paired in equilibrium, so the one with equilibrium vacancies counts from the pair, and equals the migration barrier. Clusters aren't allowed for. A guest that prefers another sort of site has to pay that difference too. A removed host atom goes to a reservoir at either of two limits. Each is where the host meets that pure element (body-centred cubic Nb; face-centred cubic Al) or, if that comes first, where the other element's vacancies cost nothing. Each method has its own limits, which are named as in r²SCAN. These are outer bounds, which ignore antisites, the host's other compounds and any that the guest would form. A relaxation volume is by how much the defect would swell the crystal at a fixed shape (which the bulk modulus also assumes), and directions are on the conventional cell's three axes.", "known_errors": "Against measurements, the main method's activation energies with equilibrium vacancies, taken at a pure element's chemical potential or midway between the two and not at these records' narrower limits, were 51% off on average (2.25 eV, and at worst 101% too high, for Mo in MoSi₂) for 10 cases in TiC, ZrC, NbC, NiAl, MoSi₂, TiSi₂, CoSi₂ and TiN, and 9 were too high. That misses our mark for the values. The other functionals erred alike. The cell's size and the search's limits explain a part. The rest, which wasn't tested, is probably that real samples are off stoichiometry, and diffuse by clusters of defects or along boundaries. So diffusion in a real film may be many decades faster. The barrier wasn't checked apart from the other terms. In tests, a final mesh 1.6 times as dense moved 9 barriers by 0.01 eV on average (0.4% of their size, and 0.03 eV at most), and 21 vacancies' formation energies by 0.03 eV on average (1.4% of their size, and 0.13 eV at most). Cells of twice the size moved 14 barriers by 0.09 eV on average (3.0% of their size, and 0.39 eV at most), and 12 vacancies' formation energies by 0.07 eV on average (2.3% of their size, and 0.29 eV at most). VASP in our DFT code's place moved 7 barriers by 0.01 eV on average (0.3% of their size, and 0.02 eV at most), and 4 vacancies' formation energies by 0.01 eV on average (0.3% of their size, and 0.02 eV at most). The search can miss a lower path or form. Of 53 routes that a test searched again, twice as hard and with other potentials, 4 ended with a saddle or a resting form over 0.1 eV lower, and 2 with one that much higher, by up to 23% of the barrier. Binding energies are less sure in proportion. The denser mesh moved 7 of them by 0.03 eV on average (9% of their size, and 0.06 eV at most), and the larger cells moved 10 by 0.04 eV (10%, and 0.14 eV at most).", "host": {"name": "NbAl₃", "structure": "TiAl₃ type", "space_group": "I4/mmm (139)", "r²SCAN lattice constants, Å": [3.835, 3.835, 8.579], "r²SCAN bulk modulus, GPa": 136, "supercell": "108 sites, at least 11.5 Å from their images", "formation energy, eV per atom": {"r²SCAN": -0.48, "PBEsol": -0.42, "RPBE": -0.42, "optB86b-vdW": -0.42}, "r²SCAN mean Bader charges, e": {"Nb": -0.59, "Al": 0.19}, "r²SCAN chemical potentials, in eV from the pure elements'": {"Nb-rich": {"Nb": 0.0, "Al": -0.64}, "Al-rich": {"Nb": -1.93, "Al": 0.0}}}, "values": {"migration barrier, eV": {"r²SCAN": 1.76, "PBEsol": 1.81, "RPBE": 1.68, "optB86b-vdW": 1.71}, "vacancy's formation energy, eV": {"against pure Al": {"r²SCAN": 2.42, "PBEsol": 2.29, "RPBE": 2.06, "optB86b-vdW": 2.18}, "Nb-rich": {"r²SCAN": 1.78, "PBEsol": 1.73, "RPBE": 1.5, "optB86b-vdW": 1.62}, "Al-rich": {"r²SCAN": 2.42, "PBEsol": 2.29, "RPBE": 2.06, "optB86b-vdW": 2.18}}, "activation energy with equilibrium vacancies, eV": {"Nb-rich": {"r²SCAN": 3.74, "PBEsol": 3.74, "RPBE": 3.38, "optB86b-vdW": 3.54}, "Al-rich": {"r²SCAN": 4.38, "PBEsol": 4.31, "RPBE": 3.94, "optB86b-vdW": 4.1}}, "binding energy of the lowest pair, eV": {"r²SCAN": -0.2, "PBEsol": -0.21, "RPBE": -0.21, "optB86b-vdW": -0.21}, "activation energy at a fixed concentration of vacancies, eV": {"r²SCAN": 1.96, "PBEsol": 2.02, "RPBE": 1.88, "optB86b-vdW": 1.92}, "the path's highest hop that moves the guest": {"in which": "the guest moves 2.99 Å", "its top over the lowest pair, eV": {"r²SCAN": 1.76, "PBEsol": 1.81, "RPBE": 1.68, "optB86b-vdW": 1.71}}, "directions": "That barrier is for travel within the (0 0 1) plane or any equivalent. A vacancy that goes further than 5.2 Å from the guest wasn't tried, and might open more directions at that barrier.", "migration barrier in all three dimensions (an upper bound), eV": {"r²SCAN": 1.85, "PBEsol": 1.82, "RPBE": 1.73, "optB86b-vdW": 1.73}, "agreement": "r²SCAN, PBEsol, RPBE and optB86b-vdW put the migration barrier from 1.68 to 1.81 eV, a spread of 7% of r²SCAN's value."}, "rates": {"about": "Each is log₁₀ of a rate in s⁻¹, as ν exp(−E/kT) with that functional's energy. ν is 3.8 THz, the frequency in a sine-shaped well of the limiting hop's r²SCAN height, length and mass. That leaves out the entropy and the number of equivalent hops, which can add two or more decades, and an error of 0.1 eV is 0.75 decades at 400 °C.", "one pair's passages over the highest saddle": {"100 °C": {"r²SCAN": -11.2, "PBEsol": -11.8, "RPBE": -10.1, "optB86b-vdW": -10.6}, "400 °C": {"r²SCAN": -0.6, "PBEsol": -1.0, "RPBE": 0.0, "optB86b-vdW": -0.3}, "800 °C": {"r²SCAN": 4.3, "PBEsol": 4.1, "RPBE": 4.7, "optB86b-vdW": 4.5}}}, "the lowest form, in r²SCAN": {"form": "The guest is on a site of Al, 0.0 Å from its centre. Empty site: Al (4.8 Å from the guest).", "guest's nearest atoms' distances, Å": {"Al": [2.6, 2.6, 2.61, 2.62, 2.7, 2.72, 2.74, 2.74], "Nb": [2.89, 2.92, 2.92, 2.92]}, "guest's Bader charge, e": -1.28, "guest's Bader volume, Å³": 17.3, "guest's moment, μB": 0.0, "relaxation volume, Å³": -5.8, "atoms around the guest (x y z from it, Å)": "Al 1.84 1.84 0.00; Al -1.84 1.83 0.01; Al 1.84 -1.85 0.01; Al -1.85 -1.85 0.04; Al -0.01 -1.85 -1.97; Al 0.00 1.84 -2.00; Al 1.85 0.00 2.02; Al -1.85 -0.03 2.02; Nb 0.02 -1.92 2.16; Nb -1.95 0.00 -2.16; Nb 1.95 0.00 -2.17; Nb -0.01 1.95 2.17"}, "the highest saddle, in r²SCAN": {"on a hop in which": "the guest moves 2.99 Å", "guest's nearest atoms' distances, Å": {"Al": [2.37, 2.37, 2.87, 3.02], "Nb": [2.57, 2.57]}, "guest's Bader charge, e": -1.05, "guest's Bader volume, Å³": 19.6, "guest's moment, μB": 0.82, "relaxation volume, Å³": -2.2, "atoms around the guest (x y z from it, Å)": "Al -0.94 1.99 -0.86; Al -0.94 -2.00 -0.86; Nb 0.98 1.99 1.30; Nb 0.98 -1.99 1.30; Al -2.75 0.00 -0.80; Al 2.78 0.00 1.20; Nb -0.96 0.00 -2.99; Al 2.81 1.85 -0.86; Al 2.81 -1.86 -0.86; Al 0.94 0.00 3.37"}, "path": {"about": "Energies here are r²SCAN's with the quicker settings, over form A, which is the lowest with the final ones. These hops can be repeated without end, and each round advances the guest by 2.71 Å along [1 1 0] on average.", "forms": {"A": {"energy, eV": 0.0, "form": "The guest is on a site of Al, 0.0 Å from its centre. Empty site: Al (4.8 Å from the guest)."}, "B": {"energy, eV": 0.44, "form": "The guest is on a site of Al, 0.07 Å from its centre. Empty site: Al (3.8 Å from the guest)."}, "C": {"energy, eV": 0.65, "form": "The guest is on a site of Al, 0.1 Å from its centre. Empty site: Al (2.8 Å from the guest)."}, "D": {"energy, eV": 0.19, "form": "The guest is on a site of Al, 0.09 Å from its centre. Empty site: Al (3.0 Å from the guest)."}, "E": {"energy, eV": 0.93, "form": "The guest is on a site of Al, 0.15 Å from its centre. Empty site: Al (2.9 Å from the guest)."}}, "hops": [{"from": "A", "to": "B", "in which": "an atom of Al moves 2.71 Å", "top, eV": 1.27}, {"from": "B", "to": "C", "in which": "an atom of Al moves 2.57 Å", "top, eV": 1.3}, {"from": "C", "to": "D", "in which": "an atom of Al moves 2.3 Å", "top, eV": 0.89}, {"from": "D", "to": "E", "in which": "the guest moves 2.99 Å", "top, eV": 1.73}, {"from": "E", "to": "E", "in which": "an atom of Al moves 2.22 Å", "top, eV": 1.26}, {"from": "E", "to": "D", "in which": "the guest moves 2.99 Å", "top, eV": 1.73}, {"from": "D", "to": "C", "in which": "an atom of Al moves 2.3 Å", "top, eV": 0.89}, {"from": "C", "to": "B", "in which": "an atom of Al moves 2.57 Å", "top, eV": 1.3}, {"from": "B", "to": "A", "in which": "an atom of Al moves 2.71 Å", "top, eV": 1.27}]}, "run_times": ["r²SCAN relaxation of the perfect supercell, in our DFT code (108 atoms): 38 s on 16 vCPUs (AMD EPYC).", "r²SCAN single points at the full cutoff, on the fine mesh with a search for lower electronic states, and on the coarse mesh, in our DFT code, 8 runs (107 to 108 atoms): 27 to 40 s each on one H100.", "single points in PBEsol, RPBE, optB86b-vdW, in our DFT code, 4 runs (107 to 108 atoms): 9 to 89 s each on one H100.", "relaxations of a reference crystal or molecule in each functional, in our DFT code, 8 runs (1 to 4 atoms): 6 to 61 s each on 8 vCPUs (AMD EPYC, AMD EPYC 9755, Intel Xeon).", "a search for forms and paths with the learned potential PET-OMat-S 1.0, which only proposes structures (107 atoms): 836 s on 8 vCPUs (AMD EPYC).", "a stretch of the search for the lowest path, which is many r²SCAN relaxations and elastic bands, in our DFT code (107 atoms): 346 s on one H100.", "a search for single sites' forms with the learned potential PET-OMat-S 1.0, which only proposes structures, 2 runs (107 to 108 atoms): 73 to 276 s each on 4 vCPUs (AMD EPYC, Intel Xeon).", "r²SCAN relaxations of one site, in our DFT code, 2 runs (107 to 108 atoms): 128 to 657 s each on 8 vCPUs (AMD EPYC)."]}